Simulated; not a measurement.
{"fragment": "NH3", "formula": "H3N", "covered_by": "(EtCp)*, 3 in the cell, or 1.6 a nm²", "abbreviations": {"EtCp": "ethylcyclopentadienyl, C7H9"}, "face": "Ir(211)", "about": "Part of a network of reactions for the thermal atomic layer deposition of Ir on itself. The slab was cut from the crystal at rev-vdW-DF2's lattice (a = 3.859 Å), and is 8.5 Å thick, with its lowest 50% of atoms held. It has (111) terraces three atoms wide, between (100) steps. In rev-vdW-DF2's tests of this slab with Cl, CO and an adatom, a finer k-mesh than the energies' moved an energy of adsorption by up to 0.008 eV (0.4%), a wider cell (where the site was the same) by 0.009 eV (0.5%), and more held layers by 0.02 eV (1.2%), where the percentages are of those energies' mean size.", "method": "Plane-wave PAW DFT in our DFT code. rev-vdW-DF2 made the structures and vibrations, from starts that learned potentials proposed, and r²SCAN+rVV10, optB88-vdW and RPBE are single points on those structures. optB88-vdW is close kin to rev-vdW-DF2, so their agreement shows little. RPBE has no dispersion, so it binds large fragments too weakly, to the slab and to each other. A star marks what is adsorbed. Energies are electronic, with no zero-point energy unless they say so. PET-MAD ran with D3 dispersion. The slab is Ir120, with its lowest 60 atoms held, in a cell of 1.82 nm² by 25 Å, with a dipole correction. Its k-mesh is 2×2 shifted for structures and 2×2 shifted for energies, which are extrapolated from a Gaussian smearing of 0.2 eV. Each energy had a search for lower electronic states. rev-vdW-DF2's also tested for a magnet, and the other methods have spin only where it found one. In a bond or a structure the slab's atoms are marked (s) and the layer's (l), and z is from the slab's highest atom under the layer alone. Atoms count as bonded within 1.22 times the sum of their covalent radii plus 0.1 Å, and hollows of different stacking aren't told apart. Wavenumbers are with the slab held still, so by the reduced mass the stretch of a bond to one of its atoms is too low, by up to about half where that atom is much the lighter. The layer is held still too, so the stretch of a heavy atom's bond to one of its light atoms can be several times too low. The layer's copies are spectators, and whatever the equation names is added to them. Every structure has that same count, which stay whole on the slab but are arranged anew, and its energy is taken against the layer alone, as its own search arranged it, which needn't be the lowest way. What is added can squeeze the spectators into the rest of a small cell, which can cost more than on a wide face at this coverage. Only a metal atom that is added, bare or in a complex, may bond to spectators, and not if one of its ligands is their like. Any other bond to one counts as another species, and so as another step. Whether such a layer would form, or last at a process's temperature, isn't tested here.", "the_layer_alone_in_rev-vdW-DF2": {"copies_by_their_bonds": {"C to 1 Ir (×5)": 2, "C to 1 Ir (×4)": 1}}, "known_errors": ["Against 9 binding energies of H, O and small molecules on Ru, Rh and Ir, derived from measurements, the mean absolute error was 0.33 eV (29% of the mean size) in rev-vdW-DF2, 0.49 (43%) in r²SCAN+rVV10, 0.33 (29%) in optB88-vdW and 0.29 (25%) in RPBE. In rev-vdW-DF2, all of them were too strong. RPBE's error is mostly that of NH₃ and two alkanes, which it binds too weakly or not at all. In rev-vdW-DF2, 7 differences between them of over 0.2 eV (0.61 on average) were 25% off, and 100% had the right sign. So rev-vdW-DF2 missed our pass mark (0.2 eV and 25%, with differences under 50% off and 85% right in sign). Trends between faces are barely tested. No measured case had a halogen, a precursor or a large ligand, or was on Mo or a compound.", "That check is of clean faces. Among spectators only two values were checked, water's binding among O on Ru and CO's barrier to burning among O on Rh (with 0.44 of a layer, against the measured 0.5), and the mean absolute error was 0.18 eV (20% of the mean size) in rev-vdW-DF2, 0.33 (37%) in r²SCAN+rVV10, 0.18 (21%) in optB88-vdW and 0.27 (30%) in RPBE. These are too few for a pass.", "A lower arrangement may exist. A fragment that is no step's reactant has seldom had such a start.", "Of 161 random states and tops on covered faces, a search twice as long from another seed found one lower by over 0.1 eV for 29 (18%), by 1.12 eV at most, and only a higher one for 25. It found one for 1 of the 2 that had none.", "In 14 random cases with no spin in the narrower cells, VASP's r²SCAN+rVV10 gave the saddles' heights over their two ends within 0.008 eV of this program's on average (1.0% of their mean size), and 0.04 eV at worst."], "search": "The learned potential PET-MAD relaxed 66 starts, and then 32 changes to the lowest. Another learned potential relaxed the lowest again. DFT relaxed 4 of the proposed structures.", "reaction": "NH3(g) → NH3*", "its_energy_eV": {"covered": {"rev-vdW-DF2": -1.13, "r²SCAN+rVV10": -1.29, "optB88-vdW": -1.12, "RPBE": -0.57, "range": "0.72 eV, 70% of their mean size (0.17 eV without RPBE)", "signs": "agree"}, "clean": {"rev-vdW-DF2": -1.46, "r²SCAN+rVV10": -1.63, "optB88-vdW": -1.43, "RPBE": -0.95}}, "rise_from_the_clean_face_eV": {"rev-vdW-DF2": 0.33, "r²SCAN+rVV10": 0.34, "optB88-vdW": 0.32, "RPBE": 0.38, "range": "0.06 eV, 18% of their mean size (0.02 eV without RPBE)", "signs": "agree"}, "in_rev-vdW-DF2": {"bonded": "N to 1 Ir", "bonded_on_the_clean_face": "N to 1 Ir", "bonds_to_the_slab_Å": {"N1–Ir(s)": [2.15]}, "own_bonds_Å": {"N1–H2": 1.03, "N1–H3": 1.02, "N1–H4": 1.02}, "bader_charge_e": 0.19, "bader_charges_e": {"N1": -0.99, "H2": 0.41, "H3": 0.39, "H4": 0.39}, "work_function_eV": {"the_layer_alone": 4.12, "with_it": 3.79}, "wavenumbers_cm-1": "74 102 119 384 642 664 1145 1565 1573 3298 3401 3447", "to_the_nearest_spectators_Å": ["H3–H(l) 2.25", "H4–H(l) 3.32", "H3–H(l) 3.35"], "structure_Å": "N1 0.00 0.00 1.78; H2 0.90 -0.46 1.63; H3 0.16 0.99 1.98; H4 -0.48 -0.44 2.57; Ir(s) -1.11 -0.16 -0.05; H(l) 2.21 1.92 1.93; H(l) -2.76 -2.84 2.68; H(l) -1.12 3.98 2.80"}, "notes": ["Some of the clean face's values are from a cell of another width."], "run_times": ["a search for a fragment's layers with the learned potential PET-MAD (280 atoms): 9,107 s on 16 vCPUs (Intel Xeon).", "anneals by molecular dynamics, and relaxations with a learned potential, and not DFT (168 atoms): 125 s on one shared H100.", "relaxations with a learned potential, and not DFT, 2 runs (168 to 172 atoms): 2 to 3 s each on one shared H100.", "rev-vdW-DF2 relaxation of a slab in our DFT code, 8 runs (168 to 172 atoms): 484 to 1,686 s each on 16 vCPUs (AMD EPYC, Intel Xeon).", "rev-vdW-DF2 single point on a slab in our DFT code, with a search for lower electronic states, 4 runs (168 to 172 atoms): 85 to 1,977 s each on 16 vCPUs (AMD EPYC, Intel Xeon).", "a search for a fragment's poses with the learned potential PET-MAD (124 atoms): 221 s on 16 vCPUs (Intel Xeon).", "a search for a fragment's poses among spectators with the learned potential PET-MAD (172 atoms): 603 s on 16 vCPUs (Intel Xeon).", "r²SCAN+rVV10 single point on a slab in our DFT code, with a search for lower electronic states, 2 runs (168 to 172 atoms): 266 to 577 s each on 16 vCPUs (AMD EPYC, Intel Xeon).", "optB88-vdW single point on a slab in our DFT code, with a search for lower electronic states, 2 runs (168 to 172 atoms): 132 to 319 s each on 16 vCPUs (Intel Xeon).", "RPBE single point on a slab in our DFT code, with a search for lower electronic states, 2 runs (168 to 172 atoms): 85 to 91 s each on 16 vCPUs (AMD EPYC, Intel Xeon).", "rev-vdW-DF2 force constants of an adsorbate by finite differences in our DFT code (172 atoms): 1,176 s on 16 vCPUs (AMD EPYC)."]}